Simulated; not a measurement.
{"material": "amorphous B₂Hf₂O₇ on InP", "family": "amorphous insulators on silicon, germanium and other cubic channels", "design": {"channel": "InP", "host": "Hf", "guest": "B", "share": 0.5, "nitrogen": 0}, "what": "one periodic stack of amorphous B₂Hf₂O₇ and InP(001), with two interfaces", "formula": "Hf28In48B28O110P40", "method": "A stack is periodic, with two abrupt interfaces on InP(001), and has no native oxide, interlayer, hydrogen or fixed charge. Both of the channel's faces end in In. The insulator has just enough extra anions to take the electrons of the faces' cut bonds. The insulator was melted and quenched between the faces by the learned potential PET-MAD, with every mass set to 25 u, under restraints that keep the channel whole, its back bonds free of anions, the anions apart and the film unpolarised. Then r²SCAN relaxed it for up to about eight steps at one k-point, with the channel's inner planes held, and lined up the two sides by the potentials at their atoms. The insulator's edges are medians over 6 cells of the glass alone, which PET-MAD quenched and r²SCAN relaxed. They are from PBE0 with 1/ε∞ of exact exchange, in one snapshot of PET-MAD's zero-point and 300 K vibrations. The channel's edges are HSE06's at r²SCAN's lattice, with the valence edge raised as spin–orbit coupling raises r²SCAN's. The code is our DFT code, but for the channel's lattice and spin–orbit shift and the glass's ε∞, which are VASP's.", "check_against_measurements": {"summary": "This method failed its check, against internal photoemission from one group on 12 channels and photoemission from seven groups on silicon. Between channels, a change in the insulator's conduction edge over the channel's valence edge was 0.68 eV off (root mean square), where 0.5 was allowed and predicting no change gives 0.70. A change of insulator was 0.69 eV off for electrons, against 0.64, and 0.87 for holes, against 0.92. Without silica, both were about twice as far off as predicting no change. Against internal photoemission, the conduction edges of insulators other than silica lay 0.5 eV too low on silicon, on average, and 0.5 eV too high on germanium. Barriers for holes were 0.7 eV too high on average, and Al₂O₃'s and HfO₂'s on silicon 0.9 to 2.3 eV too high. Nine of the alloy channels weren't compared, SiGe among them. The channel's gap, which the barrier for electrons subtracts, is unchecked, as are the density, the permittivity and the bonds.", "properties": {}}, "caveats": ["The potential feels no long-range field, and it sets where the ions near the interface end up, and so the interface's dipole. Melting eight pairs again in r²SCAN moved their mean barriers by up to 0.7 eV, and the standard errors leave that out.", "A stack has a gap if r²SCAN gives it over 0.3 eV at its one k-point. The others are averaged in, and the mean is unsound if they are the majority.", "By our own rule, a cell is partly crystallised if its cations' strongest Bragg peak is over half a perfect crystal's. Glassy ones have 0.15 to 0.4 of it, and some lie between.", "The hybrid's gaps of these glasses can miss those of real films by about 2 eV either way. Silica's is 9.9 eV against a measured 8.9 (Afanas'ev and Stesmans, 2000)."], "this_stack": {"electron_barrier_ev": 3.093, "hole_barrier_ev": 2.902, "r2scan_gap_at_one_k_point_ev": 1.845}, "mean_of_all_stacks": {"electron_barrier_ev": 3.438, "hole_barrier_ev": 2.556, "percent_with_a_gap": 90.0}, "partly_crystallised": false, "strongest_bragg_peak_of_the_cations": 0.196, "mean_atom_of_the_channel_faces": {"bonds_to_insulator_anions": 2.625, "bonds_to_insulator_cations": 0.0, "bonds_along_the_face": 0.0, "share_with_under_four_bonds": 0.0}, "largest_force_left_ev_angstrom": 0.303, "quench_ps": 14.1, "structure_from_learned_potential": {"lattice_angstrom": [[11.81, 0.0, 0.0], [0.0, 11.81, 0.0], [0.0, 0.0, 32.44]], "sites_fractional": [["In", 0.9978, 0.0115, 0.4545], ["In", 0.2348, 0.2654, 0.4582], ["In", 0.0082, 0.5072, 0.4553], ["In", 0.2508, 0.7427, 0.4499], ["In", 0.474, 0.9966, 0.4416], ["In", 0.7729, 0.2838, 0.4532], ["In", 0.4594, 0.4613, 0.4586], ["In", 0.7624, 0.7687, 0.4617], ["P", 0.1285, 0.3854, 0.4057], ["P", 0.3583, 0.14, 0.4059], ["P", 0.1236, 0.8788, 0.4114], ["P", 0.3826, 0.6164, 0.4097], ["P", 0.622, 0.3798, 0.411], ["P", 0.8729, 0.1323, 0.4079], ["P", 0.6293, 0.8807, 0.4112], ["P", 0.8775, 0.6348, 0.4126], ["In", 0.0035, 0.2533, 0.364], ["In", 0.247, 0.9998, 0.3631], ["In", 0.0001, 0.7515, 0.3648], ["In", 0.2539, 0.504, 0.3621], ["In", 0.5024, 0.2509, 0.3637], ["In", 0.7516, 0.0033, 0.3642], ["In", 0.5069, 0.7507, 0.3656], ["In", 0.7531, 0.5066, 0.3658], ["P", 0.125, 0.125, 0.3185], ["P", 0.375, 0.375, 0.3185], ["P", 0.125, 0.625, 0.3185], ["P", 0.375, 0.875, 0.3185], ["P", 0.625, 0.125, 0.3185], ["P", 0.875, 0.375, 0.3185], ["P", 0.625, 0.625, 0.3185], ["P", 0.875, 0.875, 0.3185], ["In", 0.0, 0.0, 0.273], ["In", 0.25, 0.25, 0.273], ["In", 0.0, 0.5, 0.273], ["In", 0.25, 0.75, 0.273], ["In", 0.5, 0.0, 0.273], ["In", 0.75, 0.25, 0.273], ["In", 0.5, 0.5, 0.273], ["In", 0.75, 0.75, 0.273], ["P", 0.125, 0.375, 0.2275], ["P", 0.375, 0.125, 0.2275], ["P", 0.125, 0.875, 0.2275], ["P", 0.375, 0.625, 0.2275], ["P", 0.625, 0.375, 0.2275], ["P", 0.875, 0.125, 0.2275], ["P", 0.625, 0.875, 0.2275], ["P", 0.875, 0.625, 0.2275], ["In", 0.0, 0.25, 0.182], ["In", 0.25, 0.0, 0.182], ["In", 0.0, 0.75, 0.182], ["In", 0.25, 0.5, 0.182], ["In", 0.5, 0.25, 0.182], ["In", 0.75, 0.0, 0.182], ["In", 0.5, 0.75, 0.182], ["In", 0.75, 0.5, 0.182], ["P", 0.125, 0.125, 0.1365], ["P", 0.375, 0.375, 0.1365], ["P", 0.125, 0.625, 0.1365], ["P", 0.375, 0.875, 0.1365], ["P", 0.625, 0.125, 0.1365], ["P", 0.875, 0.375, 0.1365], ["P", 0.625, 0.625, 0.1365], ["P", 0.875, 0.875, 0.1365], ["In", 0.0041, 0.9985, 0.0906], ["In", 0.2404, 0.2567, 0.09], ["In", 0.9953, 0.5002, 0.0891], ["In", 0.2619, 0.7386, 0.0946], ["In", 0.5012, 0.0013, 0.0917], ["In", 0.7566, 0.2423, 0.0882], ["In", 0.5081, 0.4911, 0.0912], ["In", 0.7538, 0.7473, 0.0906], ["P", 0.1155, 0.3794, 0.0423], ["P", 0.3637, 0.1169, 0.0485], ["P", 0.1365, 0.86, 0.0523], ["P", 0.3885, 0.6239, 0.0479], ["P", 0.6262, 0.3663, 0.0415], ["P", 0.8905, 0.1244, 0.0411], ["P", 0.6341, 0.8807, 0.0475], ["P", 0.8698, 0.6218, 0.0383], ["In", 0.018, 0.2387, 0.985], ["In", 0.2701, 0.9627, 0.0035], ["In", 0.0232, 0.7427, 0.0027], ["In", 0.247, 0.5201, 0.004], ["In", 0.4636, 0.2629, 0.0052], ["In", 0.784, 0.9708, 0.9996], ["In", 0.5323, 0.7324, 0.003], ["In", 0.7382, 0.4982, 0.9911], ["O", 0.5782, 0.7051, 0.7922], ["O", 0.4485, 0.2678, 0.8271], ["O", 0.9017, 0.7732, 0.7238], ["O", 0.0762, 0.32, 0.6576], ["O", 0.8682, 0.9051, 0.4788], ["O", 0.89, 0.3365, 0.8908], ["O", 0.3008, 0.1972, 0.5619], ["O", 0.9583, 0.5471, 0.523], ["O", 0.2966, 0.0221, 0.7265], ["O", 0.766, 0.7746, 0.5339], ["O", 0.7764, 0.5379, 0.4936], ["B", 0.394, 0.9569, 0.7346], ["B", 0.5882, 0.007, 0.8127], ["O", 0.663, 0.2568, 0.7415], ["O", 0.1017, 0.1564, 0.475], ["B", 0.8293, 0.774, 0.7565], ["Hf", 0.0552, 0.8281, 0.7311], ["B", 0.7594, 0.2179, 0.6453], ["B", 0.1282, 0.2858, 0.695], ["B", 0.258, 0.4365, 0.6875], ["Hf", 0.7327, 0.7319, 0.5942], ["O", 0.3469, 0.7448, 0.6557], ["B", 0.7171, 0.1478, 0.5214], ["O", 0.7348, 0.9792, 0.9386], ["O", 0.1568, 0.6097, 0.4765], ["Hf", 0.6332, 0.014, 0.6123], ["O", 0.5775, 0.6329, 0.5822], ["B", 0.8542, 0.3805, 0.9287], ["O", 0.1352, 0.6256, 0.5683], ["B", 0.5109, 0.533, 0.9406], ["B", 0.6292, 0.5831, 0.6928], ["O", 0.1129, 0.5836, 0.8365], ["O", 0.8413, 0.1921, 0.6762], ["Hf", 0.1238, 0.6574, 0.905], ["O", 0.497, 0.1792, 0.9517], ["O", 0.519, 0.618, 0.7034], ["Hf", 0.8661, 0.0258, 0.8971], ["O", 0.7949, 0.0292, 0.7369], ["B", 0.3233, 0.4974, 0.9125], ["O", 0.7727, 0.4649, 0.9273], ["O", 0.9779, 0.1423, 0.7871], ["Hf", 0.6079, 0.2921, 0.8017], ["O", 0.7355, 0.1505, 0.6134], ["O", 0.7022, 0.6815, 0.8783], ["O", 0.3583, 0.1504, 0.8997], ["O", 0.3652, 0.8698, 0.4745], ["O", 0.7635, 0.9041, 0.5982], ["O", 0.0414, 0.2627, 0.5723], ["O", 0.6775, 0.5059, 0.7197], ["O", 0.4033, 0.5397, 0.6147], ["Hf", 0.5289, 0.5522, 0.7711], ["O", 0.5882, 0.4833, 0.5056], ["O", 0.1865, 0.8379, 0.6833], ["Hf", 0.6927, 0.503, 0.8682], ["O", 0.8881, 0.7159, 0.616], ["O", 0.3954, 0.834, 0.9775], ["O", 0.8728, 0.7593, 0.7953], ["B", 0.8424, 0.5478, 0.5278], ["Hf", 0.005, 0.4543, 0.8552], ["O", 0.666, 0.6234, 0.6559], ["O", 0.9785, 0.0587, 0.5286], ["O", 0.6455, 0.4699, 0.8078], ["O", 0.4894, 0.0152, 0.745], ["O", 0.1462, 0.0299, 0.5713], ["B", 0.0202, 0.9874, 0.9645], ["O", 0.68, 0.7603, 0.9662], ["O", 0.6324, 0.1093, 0.798], ["O", 0.3852, 0.0094, 0.9489], ["O", 0.2767, 0.3924, 0.9125], ["O", 0.1987, 0.8085, 0.8867], ["O", 0.2991, 0.765, 0.8265], ["B", 0.321, 0.4601, 0.6166], ["O", 0.0537, 0.4992, 0.9085], ["Hf", 0.7757, 0.3617, 0.7069], ["B", 0.9169, 0.2429, 0.7877], ["O", 0.3325, 0.9077, 0.547], ["Hf", 0.1845, 0.2738, 0.5996], ["B", 0.9957, 0.4113, 0.6548], ["O", 0.9573, 0.0797, 0.9487], ["O", 0.4226, 0.0428, 0.5029], ["O", 0.5554, 0.5035, 0.904], ["O", 0.3002, 0.9402, 0.6398], ["O", 0.8865, 0.3461, 0.9664], ["O", 0.2607, 0.4278, 0.5823], ["Hf", 0.3019, 0.6972, 0.721], ["Hf", 0.4913, 0.5026, 0.5578], ["O", 0.5715, 0.5638, 0.9749], ["O", 0.8162, 0.2041, 0.5106], ["O", 0.6184, 0.1948, 0.5069], ["O", 0.01, 0.474, 0.6208], ["B", 0.8147, 0.2716, 0.86], ["O", 0.2034, 0.3581, 0.7124], ["O", 0.7018, 0.3222, 0.8574], ["O", 0.1569, 0.2629, 0.9475], ["B", 0.0489, 0.992, 0.5554], ["O", 0.3927, 0.5343, 0.9449], ["Hf", 0.9995, 0.2425, 0.5138], ["Hf", 0.2796, 0.5988, 0.8221], ["Hf", 0.0985, 0.0408, 0.8194], ["O", 0.2956, 0.3896, 0.6495], ["O", 0.3874, 0.8427, 0.732], ["O", 0.1053, 0.181, 0.7093], ["B", 0.279, 0.8371, 0.6569], ["O", 0.927, 0.3545, 0.473], ["B", 0.6374, 0.7991, 0.7821], ["Hf", 0.8438, 0.9271, 0.5417], ["O", 0.9993, 0.8906, 0.5638], ["O", 0.3655, 0.6083, 0.7668], ["O", 0.2799, 0.3752, 0.8032], ["O", 0.7976, 0.8798, 0.8734], ["O", 0.7154, 0.7886, 0.75], ["B", 0.1994, 0.2984, 0.8155], ["O", 0.0282, 0.9844, 0.6973], ["O", 0.5007, 0.3419, 0.5686], ["O", 0.2295, 0.1447, 0.6371], ["Hf", 0.5064, 0.6836, 0.6381], ["O", 0.8109, 0.1559, 0.8694], ["B", 0.2522, 0.844, 0.8524], ["Hf", 0.9765, 0.6046, 0.5865], ["O", 0.5034, 0.8705, 0.9156], ["Hf", 0.6665, 0.8307, 0.9137], ["Hf", 0.6388, 0.0836, 0.7294], ["O", 0.2543, 0.9647, 0.8408], ["B", 0.4023, 0.3796, 0.8062], ["O", 0.3154, 0.3505, 0.9831], ["O", 0.8726, 0.3002, 0.8201], ["O", 0.5008, 0.0141, 0.8397], ["O", 0.4756, 0.3782, 0.769], ["O", 0.07, 0.927, 0.7784], ["O", 0.6258, 0.6558, 0.4711], ["O", 0.632, 0.9036, 0.8013], ["O", 0.8937, 0.2785, 0.748], ["Hf", 0.1997, 0.5231, 0.5275], ["Hf", 0.8576, 0.7238, 0.8541], ["O", 0.2214, 0.1799, 0.8163], ["Hf", 0.9288, 0.1118, 0.7214], ["O", 0.5781, 0.8249, 0.622], ["O", 0.951, 0.8946, 0.9757], ["O", 0.3944, 0.3068, 0.4864], ["O", 0.7077, 0.3199, 0.6538], ["O", 0.4863, 0.0778, 0.5841], ["Hf", 0.3111, 0.0354, 0.5868], ["B", 0.4313, 0.9014, 0.9455], ["O", 0.6124, 0.0468, 0.6711], ["B", 0.4183, 0.117, 0.9334], ["O", 0.1468, 0.6491, 0.9683], ["O", 0.2694, 0.5452, 0.6937], ["O", 0.8055, 0.5669, 0.5669], ["O", 0.4253, 0.491, 0.825], ["O", 0.3678, 0.5401, 0.5178], ["B", 0.371, 0.9369, 0.5097], ["B", 0.6621, 0.564, 0.4904], ["O", 0.0089, 0.0038, 0.8657], ["O", 0.1578, 0.7068, 0.7494], ["O", 0.0971, 0.3338, 0.8274], ["O", 0.1316, 0.996, 0.9673], ["B", 0.2487, 0.3284, 0.948], ["O", 0.918, 0.4275, 0.684], ["O", 0.7164, 0.0466, 0.5412], ["Hf", 0.4644, 0.2089, 0.5345], ["O", 0.9762, 0.727, 0.8957], ["Hf", 0.3684, 0.1116, 0.8432], ["Hf", 0.1882, 0.0364, 0.6828], ["O", 0.8577, 0.546, 0.8484], ["O", 0.139, 0.3718, 0.5073], ["O", 0.2876, 0.5798, 0.8861]]}, "structure_after_r2scan": {"lattice_angstrom": [[11.81, 0.0, 0.0], [0.0, 11.81, 0.0], [0.0, 0.0, 32.44]], "sites_fractional": [["In", 0.9957, 0.0147, 0.4523], ["In", 0.2188, 0.2653, 0.454], ["In", 0.0081, 0.5089, 0.4536], ["In", 0.2421, 0.7467, 0.4522], ["In", 0.4742, 0.9943, 0.4461], ["In", 0.7669, 0.2937, 0.4495], ["In", 0.4527, 0.4709, 0.4556], ["In", 0.7676, 0.7741, 0.4633], ["P", 0.1241, 0.3898, 0.4023], ["P", 0.3579, 0.1364, 0.4085], ["P", 0.1214, 0.8812, 0.4106], ["P", 0.3752, 0.6262, 0.4099], ["P", 0.614, 0.3859, 0.4091], ["P", 0.8673, 0.1349, 0.4076], ["P", 0.6302, 0.884, 0.4133], ["P", 0.8766, 0.6392, 0.413], ["In", 0.0009, 0.2515, 0.363], ["In", 0.2487, 0.0001, 0.363], ["In", 0.0001, 0.7514, 0.3643], ["In", 0.2562, 0.5064, 0.361], ["In", 0.4995, 0.2483, 0.3639], ["In", 0.7501, 0.0031, 0.3637], ["In", 0.5084, 0.7536, 0.3661], ["In", 0.7536, 0.509, 0.3657], ["P", 0.125, 0.125, 0.3185], ["P", 0.375, 0.375, 0.3185], ["P", 0.125, 0.625, 0.3185], ["P", 0.375, 0.875, 0.3185], ["P", 0.625, 0.125, 0.3185], ["P", 0.875, 0.375, 0.3185], ["P", 0.625, 0.625, 0.3185], ["P", 0.875, 0.875, 0.3185], ["In", 0.0, 0.0, 0.273], ["In", 0.25, 0.25, 0.273], ["In", 0.0, 0.5, 0.273], ["In", 0.25, 0.75, 0.273], ["In", 0.5, 0.0, 0.273], ["In", 0.75, 0.25, 0.273], ["In", 0.5, 0.5, 0.273], ["In", 0.75, 0.75, 0.273], ["P", 0.125, 0.375, 0.2275], ["P", 0.375, 0.125, 0.2275], ["P", 0.125, 0.875, 0.2275], ["P", 0.375, 0.625, 0.2275], ["P", 0.625, 0.375, 0.2275], ["P", 0.875, 0.125, 0.2275], ["P", 0.625, 0.875, 0.2275], ["P", 0.875, 0.625, 0.2275], ["In", 0.0, 0.25, 0.182], ["In", 0.25, 0.0, 0.182], ["In", 0.0, 0.75, 0.182], ["In", 0.25, 0.5, 0.182], ["In", 0.5, 0.25, 0.182], ["In", 0.75, 0.0, 0.182], ["In", 0.5, 0.75, 0.182], ["In", 0.75, 0.5, 0.182], ["P", 0.125, 0.125, 0.1365], ["P", 0.375, 0.375, 0.1365], ["P", 0.125, 0.625, 0.1365], ["P", 0.375, 0.875, 0.1365], ["P", 0.625, 0.125, 0.1365], ["P", 0.875, 0.375, 0.1365], ["P", 0.625, 0.625, 0.1365], ["P", 0.875, 0.875, 0.1365], ["In", 0.9989, 0.0014, 0.0918], ["In", 0.2446, 0.2551, 0.0904], ["In", 0.9999, 0.4948, 0.0898], ["In", 0.2587, 0.7403, 0.0955], ["In", 0.5056, 0.9963, 0.0915], ["In", 0.752, 0.249, 0.0868], ["In", 0.5103, 0.4868, 0.091], ["In", 0.7562, 0.7445, 0.0906], ["P", 0.1142, 0.3676, 0.0426], ["P", 0.3739, 0.122, 0.049], ["P", 0.131, 0.8627, 0.0549], ["P", 0.3742, 0.6117, 0.051], ["P", 0.6289, 0.3773, 0.0372], ["P", 0.8882, 0.1266, 0.0425], ["P", 0.6294, 0.8686, 0.045], ["P", 0.8761, 0.6187, 0.042], ["In", 0.0297, 0.2256, 0.984], ["In", 0.2579, 0.9791, 0.0096], ["In", 0.0231, 0.7402, 0.0055], ["In", 0.2401, 0.5089, 0.0037], ["In", 0.4709, 0.2617, 0.0012], ["In", 0.7864, 0.9703, 0.0036], ["In", 0.5018, 0.7292, 0.007], ["In", 0.7317, 0.5391, 0.9883], ["O", 0.5749, 0.6862, 0.7953], ["O", 0.434, 0.2472, 0.8295], ["O", 0.9035, 0.7458, 0.7285], ["O", 0.0489, 0.3007, 0.6558], ["O", 0.8825, 0.9077, 0.4832], ["O", 0.8808, 0.3142, 0.8967], ["O", 0.3095, 0.185, 0.5667], ["O", 0.9479, 0.5327, 0.5239], ["O", 0.2707, 0.9984, 0.7292], ["O", 0.7677, 0.7764, 0.5313], ["O", 0.7676, 0.5287, 0.4913], ["B", 0.3676, 0.9456, 0.7458], ["B", 0.5704, 0.9652, 0.8229], ["O", 0.6547, 0.2174, 0.7545], ["O", 0.0906, 0.1556, 0.4774], ["B", 0.8222, 0.7486, 0.7585], ["Hf", 0.0555, 0.8044, 0.7374], ["B", 0.7356, 0.1764, 0.6569], ["B", 0.102, 0.2768, 0.694], ["B", 0.2306, 0.4334, 0.6859], ["Hf", 0.722, 0.7265, 0.5891], ["O", 0.3496, 0.744, 0.6579], ["B", 0.7064, 0.1582, 0.5171], ["O", 0.7329, 0.9529, 0.9437], ["O", 0.1472, 0.6157, 0.479], ["Hf", 0.6106, 0.9664, 0.633], ["O", 0.5633, 0.6315, 0.5836], ["B", 0.8514, 0.363, 0.9352], ["O", 0.1189, 0.6089, 0.5723], ["B", 0.4925, 0.5324, 0.9418], ["B", 0.6004, 0.5373, 0.6976], ["O", 0.0903, 0.5615, 0.8358], ["O", 0.8258, 0.1581, 0.6847], ["Hf", 0.1107, 0.6402, 0.9072], ["O", 0.4886, 0.1767, 0.9468], ["O", 0.5022, 0.5985, 0.7087], ["Hf", 0.8563, 0.0016, 0.8993], ["O", 0.7897, 0.0083, 0.7507], ["B", 0.3154, 0.4889, 0.91], ["O", 0.7681, 0.4474, 0.933], ["O", 0.9733, 0.1249, 0.7935], ["Hf", 0.5933, 0.2723, 0.8109], ["O", 0.7081, 0.1042, 0.627], ["O", 0.6916, 0.6562, 0.8836], ["O", 0.3691, 0.1113, 0.8923], ["O", 0.3535, 0.877, 0.4777], ["O", 0.7326, 0.8975, 0.5938], ["O", 0.0354, 0.2958, 0.5692], ["O", 0.6481, 0.4698, 0.728], ["O", 0.3863, 0.5274, 0.614], ["Hf", 0.5161, 0.5286, 0.7777], ["O", 0.5751, 0.4927, 0.5043], ["O", 0.1767, 0.7885, 0.6889], ["Hf", 0.6845, 0.4797, 0.8754], ["O", 0.8732, 0.7096, 0.6134], ["O", 0.3615, 0.8375, 0.9875], ["O", 0.8551, 0.7364, 0.7986], ["B", 0.8318, 0.5378, 0.526], ["Hf", 0.9962, 0.4287, 0.8579], ["O", 0.6316, 0.5494, 0.6581], ["O", 0.9566, 0.089, 0.5377], ["O", 0.6291, 0.4475, 0.8163], ["O", 0.4388, 0.0165, 0.7676], ["O", 0.118, 0.0828, 0.5846], ["B", 0.0092, 0.9951, 0.9689], ["O", 0.7302, 0.7151, 0.9685], ["O", 0.599, 0.0806, 0.8152], ["O", 0.3871, 0.0005, 0.9511], ["O", 0.2864, 0.3784, 0.9099], ["O", 0.1849, 0.7893, 0.8866], ["O", 0.294, 0.7427, 0.8284], ["B", 0.3024, 0.4486, 0.6141], ["O", 0.0496, 0.4788, 0.9102], ["Hf", 0.7541, 0.3278, 0.7156], ["B", 0.9096, 0.2238, 0.794], ["O", 0.2864, 0.9294, 0.5455], ["Hf", 0.1698, 0.2544, 0.6], ["B", 0.9653, 0.3908, 0.6573], ["O", 0.9397, 0.0736, 0.9492], ["O", 0.4184, 0.0446, 0.5077], ["O", 0.5421, 0.4825, 0.9092], ["O", 0.2443, 0.9174, 0.6406], ["O", 0.8968, 0.3353, 0.971], ["O", 0.2524, 0.4096, 0.5787], ["Hf", 0.3017, 0.6837, 0.7245], ["Hf", 0.4787, 0.5029, 0.5567], ["O", 0.5519, 0.5802, 0.9738], ["O", 0.7985, 0.2292, 0.5097], ["O", 0.6018, 0.1978, 0.5041], ["O", 0.9758, 0.47, 0.6283], ["B", 0.8083, 0.2505, 0.866], ["O", 0.1696, 0.3585, 0.7102], ["O", 0.694, 0.2986, 0.8643], ["O", 0.1677, 0.2515, 0.9461], ["B", 0.0248, 0.0335, 0.5668], ["O", 0.3746, 0.5387, 0.9434], ["Hf", 0.9864, 0.2541, 0.513], ["Hf", 0.2556, 0.5822, 0.8201], ["Hf", 0.0928, 0.0197, 0.8253], ["O", 0.2637, 0.3864, 0.6475], ["O", 0.3801, 0.8332, 0.7395], ["O", 0.0862, 0.1729, 0.7107], ["B", 0.2575, 0.8144, 0.6599], ["O", 0.924, 0.3564, 0.4671], ["B", 0.6305, 0.7753, 0.7806], ["Hf", 0.8357, 0.9392, 0.5438], ["O", 0.9839, 0.9292, 0.5761], ["O", 0.357, 0.5861, 0.7688], ["O", 0.2673, 0.3455, 0.8009], ["O", 0.7822, 0.8548, 0.8765], ["O", 0.7098, 0.7638, 0.749], ["B", 0.1937, 0.2693, 0.8182], ["O", 0.0218, 0.9639, 0.7036], ["O", 0.4925, 0.3414, 0.5649], ["O", 0.2368, 0.1412, 0.6443], ["Hf", 0.4994, 0.6544, 0.6429], ["O", 0.8057, 0.1331, 0.8717], ["B", 0.2439, 0.8218, 0.8531], ["Hf", 0.9588, 0.5878, 0.5879], ["O", 0.5107, 0.834, 0.9402], ["Hf", 0.6722, 0.7992, 0.9232], ["Hf", 0.6268, 0.0417, 0.7495], ["O", 0.2482, 0.94, 0.8406], ["B", 0.3872, 0.3576, 0.8077], ["O", 0.3197, 0.3479, 0.9818], ["O", 0.8668, 0.2844, 0.8258], ["O", 0.4906, 0.9429, 0.8503], ["O", 0.4684, 0.358, 0.7724], ["O", 0.0588, 0.9071, 0.7838], ["O", 0.6274, 0.6611, 0.4698], ["O", 0.6202, 0.8915, 0.7934], ["O", 0.8825, 0.2556, 0.7541], ["Hf", 0.1878, 0.5185, 0.5281], ["Hf", 0.8447, 0.698, 0.8573], ["O", 0.2177, 0.1517, 0.8194], ["Hf", 0.9193, 0.0866, 0.7299], ["O", 0.5973, 0.7868, 0.6375], ["O", 0.9566, 0.8921, 0.9773], ["O", 0.3801, 0.3177, 0.483], ["O", 0.6786, 0.2751, 0.6657], ["O", 0.4646, 0.0072, 0.6071], ["Hf", 0.3045, 0.0289, 0.5948], ["B", 0.4212, 0.8913, 0.9569], ["O", 0.5938, 0.9977, 0.6928], ["B", 0.4198, 0.101, 0.9296], ["O", 0.1373, 0.6385, 0.9697], ["O", 0.255, 0.5393, 0.6941], ["O", 0.7887, 0.5602, 0.5643], ["O", 0.4038, 0.4687, 0.8273], ["O", 0.3539, 0.5465, 0.5191], ["B", 0.3492, 0.9481, 0.5117], ["B", 0.656, 0.5663, 0.4884], ["O", 0.0039, 0.9802, 0.8715], ["O", 0.1627, 0.688, 0.7596], ["O", 0.0933, 0.306, 0.8327], ["O", 0.1107, 0.0368, 0.9808], ["B", 0.2571, 0.3191, 0.9461], ["O", 0.8887, 0.3929, 0.6876], ["O", 0.7165, 0.053, 0.5317], ["Hf", 0.4458, 0.2221, 0.5269], ["O", 0.962, 0.7074, 0.899], ["Hf", 0.3772, 0.0722, 0.8354], ["Hf", 0.1707, 0.0321, 0.6853], ["O", 0.8465, 0.5223, 0.8526], ["O", 0.1314, 0.3752, 0.5015], ["O", 0.2685, 0.5652, 0.8838]]}, "definitions": "The barrier for holes is the channel's valence edge less the insulator's, and that for electrons is the insulator's conduction edge less the channel's. By our own rule, the glass's valence edge passes over one filled level for every 20 anions, which in oxides usually puts it 0.2 to 0.7 eV under the highest, and with nitrogen can put it further. Its conduction edge passes over up to as many empty levels that are spread over fewer than ten atoms.", "run_times": ["r²SCAN and HSE06 on the channel's crystal in our DFT code (8 atoms): 28 s on 16 vCPUs (AMD EPYC).", "melt, quench and vibrations of the glass with PET-MAD, 6 runs (110 atoms): 899 to 1,088 s each on 4 vCPUs (Intel Xeon).", "r²SCAN relaxation of the glass in our DFT code, 6 runs (110 atoms): 247 to 1,365 s each on 16 vCPUs (AMD EPYC, Intel Xeon).", "levels of the glass in our DFT code, once with HSE06 and twice with dielectric-dependent PBE0, 6 runs (110 atoms): 320 to 625 s each on 16 vCPUs (AMD EPYC, Intel Xeon).", "melt and quench of the insulator on the channel with PET-MAD, 10 runs (254 atoms): 606 to 1,537 s each on 16 vCPUs (AMD EPYC, Intel Xeon).", "r²SCAN relaxation of the stack in our DFT code, 10 runs (254 atoms): 384 to 1,019 s each on 16 vCPUs (Intel Xeon)."]}